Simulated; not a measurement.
{"formula": "Ho2CuB4O10", "space_group": "P2_1/c", "property": "refractive index and optical absorption", "method": {"name": "r²SCAN by independent particles, moved to HSE06's gap, without excitons, local fields, phonons or spin–orbit coupling", "program": "our DFT code", "known_error": "We have no test on magnets or with 4f electrons held in the core, and in our tests on 54 other crystals with direct gaps over 1.2 eV, it missed the refractive index measured below the gap by 3% on average."}, "notes": ["The onsets share the error of HSE06's gap. In our tests on nine magnetic oxides of copper, HSE06's gap was always wider than the measured one, by 1.4 eV on average.", "Coordinates of k are in the reciprocal axes of the conventional cell.", "The remaining notes are on the crystal's structure and ground state.", "Ho is calculated as trivalent, with its 4f electrons held in the core, so their moment and levels are left out. Its PAW file is pslibrary's, regenerated with an added f projector that was set by agreement with VASP.", "r²SCAN can choose the wrong magnetic order, or give one to a crystal that really has none."], "caution": "Some of these results are doubtful; see the notes after them.", "values": {"refractive_index_at_long_wavelengths": 1.8, "electronic_permittivity": 3.23, "refractive_index_at_589_nm": 1.82, "refractive_index_at_589_nm_by_polarisation": {"along b": 1.78, "at 14° from a": 1.83, "at 14° from c": 1.84}, "birefringence_at_long_wavelengths": 0.053, "birefringence_at_589_nm": 0.059, "abbe_number": 61, "onset_of_direct_absorption_at_1_per_μm_eV": 3.95, "onset_above_band_gap_eV": 0.12, "onset_of_direct_absorption_at_10_per_μm_eV": 5.01, "direct_absorption_at_589_nm_per_μm": 0, "efficiency_of_an_ideal_solar_cell_0.5_μm_thick_by_direct_absorption_percent": 0.0}, "structure": {"cell": {"a": 4.548, "b": 7.222, "c": 9.293, "beta": 90.47}, "sites": [["Ho", "4e", 0.0029, 0.1042, 0.6658], ["Cu", "2a", 0, 0, 0], ["B", "4e", 0.4625, 0.7322, 0.0812], ["B", "4e", 0.4702, 0.0982, 0.1613], ["O", "4e", 0.2151, 0.5897, 0.3355], ["O", "4e", 0.2317, 0.6107, 0.0422], ["O", "4e", 0.3222, 0.5878, 0.6378], ["O", "4e", 0.3401, 0.166, 0.2994], ["O", "4e", 0.3549, 0.2209, 0.046]], "relaxed_in": "r²SCAN", "starting_structure": "a measured one from the Crystallography Open Database"}, "ground_state": {"method": "r²SCAN", "program": "our DFT code", "energy_above_hull_meV_per_atom": 1, "magnetic_order_without_4f_moments": "ferromagnetic", "kind_of_order_is_decided_in_this_method": false}, "notes_on_the_results": {"notes": ["Every transition is moved up by 2.51 eV, which makes the least direct gap 3.93 eV, as in HSE06. The band gap in HSE06 is 3.83 eV, and without phonons nothing is absorbed between the two.", "The transition across r²SCAN's least direct gap, at the zone-boundary point k = (0.5, 0, 0), is forbidden or nearly so: its Kane energy 2|p|²/m is under 0.01 eV. No transition at that point up to 3.0 eV higher has a mean Kane energy of 1 eV.", "The polarisations' onsets lie close together: their spread, from where one reaches 1 per μm to where all do, is 0.03 eV.", "Up to 11 eV, the mean ε₂, smoothed, has peaks of 0.62 at 5.1 eV and 1.0 at 6.2 eV.", "The shift exceeds the gap that it corrects, so the strength of the absorption near the edge is uncertain. Where that absorption is strong, the index is uncertain too, even at long wavelengths. In a magnet one shift for all transitions is crude, and those within an ion's own shell, which colour many such crystals, are missing. The 4f electrons of Ho are held in the core, so every transition from or to them is missing, and the real crystal can absorb light below these onsets.", "The remaining notes are on the crystal's structure and ground state.", "The magnetic order is undecided, since the lowest states are too close to rank with confidence.", "Without a U, the gap in r²SCAN of a compound with moments on an open d shell can be several times too narrow."]}, "run_times": {"this_property": ["Our DFT code, HSE06 single point with band energies (34 atoms, 30 k-points, bands at 7 k-points, spin-polarised): 11 min on 16 vCPUs (AMD EPYC).", "Our DFT code, r²SCAN single point with independent-particle optics, 2 runs (34 atoms, 120 k-points, spin-polarised): 63 s (1 k-point for the optics, 61 empty bands) and 18 min (98 empty bands) on 16 vCPUs (AMD EPYC).", "Together these used 8.0 vCPU-hours."]}}